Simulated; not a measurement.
{"formula": "BaLaRuIn2", "space_group": "P4/mmm", "property": "relaxed structure and formation energy", "method": {"name": "r²SCAN", "program": "dft", "known_error": "On alloys and other crystals with few anions or none in our tests, it missed measured formation enthalpies by 0.05 eV per atom and volumes by 1.5% on average. Its competing phases and elements may have used any of our builds. Put on one zero, their energies agreed within 0.13 meV per atom in nine of ten, but about one magnetic run in fifty ended in another state."}, "notes": ["A learned potential took the relaxation's first steps, and DFT finished it. No distortion of lower symmetry was looked for, except any that an order of spins or orbitals brings, so the crystal may be unstable against one.", "The hull is built from a list of measured and predicted phases of these elements, in the same method. Most of those were relaxed by a learned potential and then loosely by DFT, which in a few left the potential's cell as it was.", "In our tests the cohesive energies of 22 transition metals missed by 0.4 eV per atom on average, and a compound carries its elements' errors in proportion.", "The states at the Fermi level are averaged over about 0.1 eV.", "Our list of phases has no other structure of this formula, so none was compared."], "structure": {"cell": {"a": 5.409, "c": 5.171}, "sites": [["Ba", "1a", 0, 0, 0], ["La", "1c", 0.5, 0.5, 0], ["Ru", "1d", 0.5, 0.5, 0.5], ["In", "2e", 0, 0.5, 0.5]], "relaxed_in": "r²SCAN", "before_relaxation": {"source": "a calculated one from the Alexandria database", "space_group": "P4/mmm", "cell": {"a": 5.458, "c": 5.168}, "sites": [["Ba", "1a", 0, 0, 0], ["La", "1c", 0.5, 0.5, 0], ["Ru", "1d", 0.5, 0.5, 0.5], ["In", "2e", 0, 0.5, 0.5]]}}, "values": {"formation_energy_eV_per_atom": -0.445, "energy_above_hull_meV_per_atom": 79, "cohesive_energy_eV_per_atom": 3.86, "band_gap_eV": 0.0, "states_at_fermi_level_per_eV_per_atom": 0.76, "unenhanced_sommerfeld_coefficient_mJ_per_K2_per_mol_of_atoms": 1.78, "density_g_per_cm3": 6.66, "volume_Å3_per_atom": 30.25, "magnetic_order": "none", "dimensions_of_bonding": 3, "is_polar": false, "nearest_neighbours_Å": {"La–Ru": 2.59, "Ru–In": 2.7, "Ba–In": 3.74}, "neighbours": {"Ba": "8 In at 3.74 Å and 4 La at 3.82 Å [cuboctahedron]", "La": "2 Ru at 2.59 Å (180° apart), 8 In at 3.74 Å and 4 Ba at 3.82 Å", "Ru": "2 La at 2.59 Å and 4 In at 2.70 Å", "In": "2 Ru at 2.70 Å (180° apart), 4 Ba at 3.74 Å and 4 La at 3.74 Å"}, "shortest_distances_of_other_pairs_Å": {"In–In": 3.82}, "lowest_mixture_of_other_formulas": [{"formula": "La3Ru2In3", "space_group": "C2/m", "share_of_atoms": 0.533, "formation_energy_eV_per_atom": -0.547, "structure_is_by_analogy": true}, {"formula": "BaIn", "space_group": "Cmcm", "share_of_atoms": 0.4, "formation_energy_eV_per_atom": -0.579, "structure_is_from": "the Materials Project"}, {"formula": "Ru", "share_of_atoms": 0.067}], "energy_above_that_mixture_meV_per_atom": 79}, "notes_on_the_results": {"notes": ["The formation energy is relative to bcc Ba, double hcp La, hcp Ru and tetragonal In.", "No lower state came from starting with parallel or opposed spins."]}, "run_times": {"relaxation_and_ground_state": ["The learned potential PET-MAD, first guess at the structure, which DFT may not use (5 atoms): 12 s on 4 vCPUs (Intel Xeon).", "r²SCAN single point, 12 runs: from 5 s (5 atoms, 250 k-points, light settings) to 19 s (10 atoms, 100 k-points, spin-polarised, light settings) on 4 vCPUs (AMD EPYC), summing to 2.3 min.", "r²SCAN relaxation (5 atoms, 250 k-points, 4 steps): 13 s on 4 vCPUs (AMD EPYC).", "r²SCAN single point with band energies (5 atoms, 288 k-points, bands at 153 k-points): 23 s on 4 vCPUs (AMD EPYC).", "Together these used 12 vCPU-minutes."]}}